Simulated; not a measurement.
{"fragment": "O3", "formula": "O3", "covered_by": "O*, 12 in the cell, or 8.9 a nm²", "face": "Ru(10-15)", "about": "Part of a network of reactions for the thermal atomic layer deposition of Ru on itself. The slab was cut from the crystal at rev-vdW-DF2's lattice (a = 2.711, c = 4.276 Å), and is 7.2 Å thick, with its lowest 50% of atoms held. It has narrow (0001) terraces, between steps of both close-packed sorts. In rev-vdW-DF2's tests of this slab with Cl, CO and an adatom, a finer k-mesh than the energies' moved an energy of adsorption by up to 0.01 eV (0.6%), a wider cell (where the site was the same) by 0.01 eV (0.6%), and more held layers by 0.13 eV (7.0%), where the percentages are of those energies' mean size.", "method": "Plane-wave PAW DFT in our DFT code. rev-vdW-DF2 made the structures and vibrations, from starts that learned potentials proposed, and r²SCAN+rVV10, optB88-vdW and RPBE are single points on those structures. optB88-vdW is close kin to rev-vdW-DF2, so their agreement shows little. RPBE has no dispersion, so it binds large fragments too weakly, to the slab and to each other. A star marks what is adsorbed. Energies are electronic, with no zero-point energy unless they say so. PET-MAD ran with D3 dispersion. The slab is Ru80, with its lowest 40 atoms held, in a cell of 1.35 nm² by 22.5 Å, with a dipole correction. Its k-mesh is 2×2 shifted for structures and 3×3 for energies, which are extrapolated from a Gaussian smearing of 0.2 eV. Each energy had a search for lower electronic states. rev-vdW-DF2's also tested for a magnet, and the other methods have spin only where it found one. In a bond or a structure the slab's atoms are marked (s) and the layer's (l), and z is from the slab's highest atom under the layer alone. Atoms count as bonded within 1.22 times the sum of their covalent radii plus 0.1 Å, and hollows of different stacking aren't told apart. Wavenumbers are with the slab held still, so by the reduced mass the stretch of a bond to one of its atoms is too low, by up to about half where that atom is much the lighter. The layer is held still too, so the stretch of a heavy atom's bond to one of its light atoms can be several times too low. The layer's copies are spectators, and whatever the equation names is added to them. Every structure has that same count, which stay whole on the slab but are arranged anew, and its energy is taken against the layer alone, as its own search arranged it, which needn't be the lowest way. What is added can squeeze the spectators into the rest of a small cell, which can cost more than on a wide face at this coverage. Only a metal atom that is added, bare or in a complex, may bond to spectators, and not if one of its ligands is their like. Any other bond to one counts as another species, and so as another step. Whether such a layer would form, or last at a process's temperature, isn't tested here.", "the_layer_alone_in_rev-vdW-DF2": {"copies_by_their_bonds": {"O to 3 Ru": 8, "O to 2 Ru": 4}}, "known_errors": ["Against 9 binding energies of H, O and small molecules on Ru, Rh and Ir, derived from measurements, the mean absolute error was 0.33 eV (29% of the mean size) in rev-vdW-DF2, 0.49 (43%) in r²SCAN+rVV10, 0.33 (29%) in optB88-vdW and 0.29 (25%) in RPBE. In rev-vdW-DF2, all of them were too strong. RPBE's error is mostly that of NH₃ and two alkanes, which it binds too weakly or not at all. In rev-vdW-DF2, 7 differences between them of over 0.2 eV (0.61 on average) were 25% off, and 100% had the right sign. So rev-vdW-DF2 missed our pass mark (0.2 eV and 25%, with differences under 50% off and 85% right in sign). Trends between faces are barely tested. No measured case had a halogen, a precursor or a large ligand, or was on Mo or a compound.", "That check is of clean faces. Among spectators only two values were checked, water's binding among O on Ru and CO's barrier to burning among O on Rh (with 0.44 of a layer, against the measured 0.5), and the mean absolute error was 0.18 eV (20% of the mean size) in rev-vdW-DF2, 0.33 (37%) in r²SCAN+rVV10, 0.18 (21%) in optB88-vdW and 0.27 (30%) in RPBE. These are too few for a pass.", "A lower arrangement may exist. A fragment that is no step's reactant has seldom had such a start.", "Of 161 random states and tops on covered faces, a search twice as long from another seed found one lower by over 0.1 eV for 29 (18%), by 1.12 eV at most, and only a higher one for 25. It found one for 1 of the 2 that had none.", "In 14 random cases with no spin in the narrower cells, VASP's r²SCAN+rVV10 gave the saddles' heights over their two ends within 0.008 eV of this program's on average (1.0% of their mean size), and 0.04 eV at worst."], "search": "The learned potential PET-MAD relaxed 56 starts, and then 32 changes to the lowest. The starts brought the free molecule down onto the layer or into a hole in it, or took its poses from the clean face, so a lower form may lie behind a barrier. Some were set aside, as it broke up (25 starts). Another learned potential relaxed the lowest again. DFT relaxed 5 of the proposed structures.", "reaction": "O3(g) → O3*", "its_energy_eV": {"covered": {"rev-vdW-DF2": -2.57, "r²SCAN+rVV10": -2.9, "optB88-vdW": -2.66, "RPBE": -1.67, "range": "1.23 eV, 50% of their mean size (0.33 eV without RPBE)", "signs": "agree"}, "clean": {"rev-vdW-DF2": -4.0, "r²SCAN+rVV10": -4.37, "optB88-vdW": -4.08, "RPBE": -3.33}}, "rise_from_the_clean_face_eV": {"rev-vdW-DF2": 1.43, "r²SCAN+rVV10": 1.47, "optB88-vdW": 1.42, "RPBE": 1.66, "range": "0.24 eV, 16% of their mean size (0.05 eV without RPBE)", "signs": "agree"}, "in_rev-vdW-DF2": {"bonded": "O to 1 Ru (×2)", "bonded_on_the_clean_face": "O to 1 Ru (×2)", "bonds_to_the_slab_Å": {"O1–Ru(s)": [1.97], "O3–Ru(s)": [1.97]}, "own_bonds_Å": {"O1–O2": 1.4, "O2–O3": 1.4}, "bader_charge_e": -0.63, "bader_charges_e": {"O1": -0.34, "O2": 0.06, "O3": -0.34}, "work_function_eV": {"the_layer_alone": 6.38, "with_it": 6.63}, "wavenumbers_cm-1": "129 166 194 287 369 400 496 594 803", "to_the_nearest_spectators_Å": ["O2–O(l) 2.64", "O1–O(l) 2.76", "O1–O(l) 2.85"], "structure_Å": "O1 0.00 0.00 1.56; O2 0.09 1.19 2.30; O3 -0.25 2.32 1.56; Ru(s) 1.06 -0.07 -0.10; Ru(s) 0.76 2.62 -0.10; O(l) 2.17 1.41 0.69; O(l) -1.94 0.96 -0.15; O(l) 2.37 -1.33 0.71"}, "doubts": ["Some of these results are doubtful; see the notes after them."], "notes_on_the_results": {"doubts": ["In rev-vdW-DF2 4 of 5 starts of O3* didn't stay as they were. The lowest of those became O2* + O*, 0.93 eV below the given state, which may be short-lived.", "On PET-MAD 25 of 56 starts of O3* broke up, so it may split where it reaches the slab, as most of those starts put it in a ready hole in the layer. Its state is only the lowest that stayed whole.", "In rev-vdW-DF2 1 of 2 starts of O3* on the clean face didn't stay as they were. The lowest of those became O2* + O*, 2.28 eV below the given state, which may be short-lived.", "On PET-MAD 47 of 48 starts of O3* on the clean face broke up, so it may split as it lands. Its state is only the lowest that stayed whole."]}, "run_times": ["a search for a fragment's layers with the learned potential PET-MAD (112 atoms): 3,385 s on 16 vCPUs (AMD EPYC).", "anneals by molecular dynamics, and relaxations with a learned potential, and not DFT (92 atoms): 122 s on one shared H100.", "relaxations with a learned potential, and not DFT, 2 runs (92 to 95 atoms): 2 s each on one shared H100.", "rev-vdW-DF2 relaxation of a slab in our DFT code, 10 runs (92 to 95 atoms): 61 to 740 s each on 16 vCPUs (AMD EPYC, Intel Xeon).", "rev-vdW-DF2 single point on a slab in our DFT code, with a search for lower electronic states, 6 runs (92 to 95 atoms): 26 to 1,688 s each on 16 vCPUs (AMD EPYC, Intel Xeon).", "a search for a fragment's poses with the learned potential PET-MAD (83 atoms): 465 s on 16 vCPUs (AMD EPYC).", "a search for a fragment's poses among spectators with the learned potential PET-MAD (95 atoms): 609 s on 16 vCPUs (AMD EPYC).", "r²SCAN+rVV10 single point on a slab in our DFT code, with a search for lower electronic states, 4 runs (92 to 95 atoms): 220 to 4,577 s each on 16 vCPUs (AMD EPYC).", "optB88-vdW single point on a slab in our DFT code, with a search for lower electronic states, 4 runs (92 to 95 atoms): 65 to 443 s each on 16 vCPUs (AMD EPYC, Intel Xeon).", "RPBE single point on a slab in our DFT code, with a search for lower electronic states, 4 runs (92 to 95 atoms): 83 to 307 s each on 16 vCPUs (AMD EPYC, Intel Xeon).", "rev-vdW-DF2 force constants of an adsorbate by finite differences in our DFT code (95 atoms): 440 s on 16 vCPUs (AMD EPYC).", "rev-vdW-DF2 relaxation with a molecule's height held in our DFT code, with the learned potential PET-MAD choosing the steps, 2 runs (95 atoms): 134 to 166 s each on 16 vCPUs (AMD EPYC)."]}